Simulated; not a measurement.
{"series": "Loss of iBu from M(iBu)3 as a radical, in the gas", "what_changes": "the central atom, M", "about": "These values are gathered from the members' own records, and the series may have further members that aren't given here. A pair of members is compared in the methods that have both. The methods disagree on it if two put it in opposite orders, each by more than any stated margin, and it's otherwise too close to tell if one is within that margin. Signs are counted likewise. A percentage is null where the mean size is within the margin. Agreement between methods doesn't show that they're right.", "quantities": [{"quantity": "the reaction's enthalpy at 298 K, in kJ/mol", "methods_and_checks": [{"for": ["Sc(iBu)3", "Y(iBu)3", "La(iBu)3"], "about": "Single points, in Gaussian bases, on PBE0-D3(BJ) structures, with shared vibrational and spin–orbit terms. CCSD(T) is in a triple-zeta basis, with MP2's correction to quadruple zeta. A member may never have been made. The check that follows covers only the members that are marked as within it. On 30 measured transition metals' bond enthalpies (nearly all to F, Cl or methyl, and none of them to Zr or Hf), ωB97M-V is off by a mean of 18 kJ/mol (4.8%), and passes the marks that were set beforehand."}, {"for": ["B(iBu)3", "Al(iBu)3", "Ga(iBu)3", "In(iBu)3", "P(iBu)3", "Sb(iBu)3", "Bi(iBu)3"], "about": "Single points, in Gaussian bases, on PBE0-D3(BJ) structures, with shared vibrational and spin–orbit terms. CCSD(T) is in a triple-zeta basis, with MP2's correction to quadruple zeta. A member may never have been made. The check that follows covers only the members that are marked as within it. On 36 measured main-group bond enthalpies (nearly all to H, halogens or alkyls, and none of them to Ga or In), ωB97M-V is off by a mean of 10 kJ/mol (3.1%), and passes the marks that were set beforehand."}], "members": [{"member": "Sc(iBu)3", "ωB97M-V": 297.5, "PBE0-D3(BJ)": 283.9, "r²SCAN-D4": 279.3, "ωB97M(2)": 299.1, "CCSD(T)": 313.7}, {"member": "Y(iBu)3", "ωB97M-V": 299.1, "PBE0-D3(BJ)": 276.8, "r²SCAN-D4": 268.5, "ωB97M(2)": 291.9, "CCSD(T)": 298.8}, {"member": "La(iBu)3", "note": "The DFT code warned of La(iBu)2 in CCSD(T) (large singles), so that method's value is less sure.", "ωB97M-V": 288.6, "PBE0-D3(BJ)": 269.9, "r²SCAN-D4": 258.1, "ωB97M(2)": 278.4, "CCSD(T)": 279.3}, {"member": "B(iBu)3", "ωB97M-V": 424.7, "PBE0-D3(BJ)": 399.2, "r²SCAN-D4": 378.7, "ωB97M(2)": 421.4, "CCSD(T)": 415.6}, {"member": "Al(iBu)3", "ωB97M-V": 343.8, "PBE0-D3(BJ)": 314.0, "r²SCAN-D4": 301.8, "ωB97M(2)": 337.7, "CCSD(T)": 331.4}, {"member": "Ga(iBu)3", "ωB97M-V": 306.9, "PBE0-D3(BJ)": 290.8, "r²SCAN-D4": 276.9, "ωB97M(2)": 311.0, "CCSD(T)": 310.0}, {"member": "In(iBu)3", "ωB97M-V": 256.2, "PBE0-D3(BJ)": 237.6, "r²SCAN-D4": 220.7, "ωB97M(2)": 257.4, "CCSD(T)": 254.5}, {"member": "P(iBu)3", "note": "It's within the check.", "ωB97M-V": 304.4, "PBE0-D3(BJ)": 288.2, "r²SCAN-D4": 268.0, "ωB97M(2)": 306.9, "CCSD(T)": 299.1}, {"member": "Sb(iBu)3", "note": "It's within the check.", "ωB97M-V": 239.3, "PBE0-D3(BJ)": 231.9, "r²SCAN-D4": 214.4, "ωB97M(2)": 246.7, "CCSD(T)": 242.0}, {"member": "Bi(iBu)3", "ωB97M-V": 203.8, "PBE0-D3(BJ)": 199.1, "r²SCAN-D4": 183.0, "ωB97M(2)": 212.3, "CCSD(T)": 209.8}], "agreement": {"margin": 4.0, "all methods": {"on_each_member's_sign": {"agree": 10, "disagree": 0}, "on_each_pair's_order": {"agree": 40, "disagree": 1, "too_close_to_tell": 4}}, "PBE0-D3(BJ) against ωB97M-V": {"on_each_member's_sign": {"agree": 10, "disagree": 0}, "on_each_pair's_order": {"agree": 43, "disagree": 0, "too_close_to_tell": 2}, "mean_difference": -17.3, "mean_absolute_difference_as_percent_of_the_mean_size": 5.8, "mean_absolute_difference_in_changes_between_members_as_percent_of_their_mean_size": 13.4}, "r²SCAN-D4 against ωB97M-V": {"on_each_member's_sign": {"agree": 10, "disagree": 0}, "on_each_pair's_order": {"agree": 40, "disagree": 1, "too_close_to_tell": 4}, "mean_difference": -31.5, "mean_absolute_difference_as_percent_of_the_mean_size": 10.6, "mean_absolute_difference_in_changes_between_members_as_percent_of_their_mean_size": 15.6}, "ωB97M(2) against ωB97M-V": {"on_each_member's_sign": {"agree": 10, "disagree": 0}, "on_each_pair's_order": {"agree": 43, "disagree": 0, "too_close_to_tell": 2}, "mean_difference": -0.15, "mean_absolute_difference_as_percent_of_the_mean_size": 1.8, "mean_absolute_difference_in_changes_between_members_as_percent_of_their_mean_size": 11.2}, "CCSD(T) against ωB97M-V": {"on_each_member's_sign": {"agree": 10, "disagree": 0}, "on_each_pair's_order": {"agree": 40, "disagree": 1, "too_close_to_tell": 4}, "mean_difference": -1.01, "mean_absolute_difference_as_percent_of_the_mean_size": 2.2, "mean_absolute_difference_in_changes_between_members_as_percent_of_their_mean_size": 14.9}}}, {"quantity": "the length of the bond that breaks, in Å", "methods_and_checks": ["Relaxed in PBE0-D3(BJ), in the DFT code. On 33 measured gas-phase bond lengths, PBE0-D3(BJ) is off by a mean of 0.009 Å (0.5%), and passes the marks that were set beforehand."], "members": [{"member": "Sc(iBu)3", "PBE0-D3(BJ)": 2.188}, {"member": "Y(iBu)3", "PBE0-D3(BJ)": 2.353}, {"member": "La(iBu)3", "PBE0-D3(BJ)": 2.474}, {"member": "B(iBu)3", "PBE0-D3(BJ)": 1.576}, {"member": "Al(iBu)3", "PBE0-D3(BJ)": 1.97}, {"member": "Ga(iBu)3", "PBE0-D3(BJ)": 1.976}, {"member": "In(iBu)3", "PBE0-D3(BJ)": 2.19}, {"member": "P(iBu)3", "PBE0-D3(BJ)": 1.849}, {"member": "Sb(iBu)3", "PBE0-D3(BJ)": 2.18}, {"member": "Bi(iBu)3", "PBE0-D3(BJ)": 2.274}]}]}